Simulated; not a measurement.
{"subject": "A step of wet etching: the Si–H bond of Si(OSiH₃)(SiH₃)₂–H, attacked in water by HF, with 3 further water molecules", "context": "The cluster is a free molecule that stands for one site of silicon's native oxide, with no lattice to hold it. The etchant is met in dilute HF. Clusters and etchants are crossed systematically, so this needn't be a workable etch, and one step's rate isn't a film's etch rate.", "cluster_smiles": "[SiH3]O[Si:1]([SiH3])([SiH3])[H:2]", "etchant_smiles": "[FH:3]", "numbered_atoms": "1 is the centre, 2 leaves it, and 3 or an atom like it attacks. Protons on N, O, S and halogens are free to move, so the names are of the starting forms.", "total_charge": 0, "method": {"search": "A learned potential (OrbMol-v2), with a correction for the solvent that we fitted to DFT, searched at random for the complexes, intermediates and saddles, with protons passing directly or by way of the other molecules. It kept only paths on which the named etchant breaks the named bond, though a water may bind the centre too, and which leave the cluster's other bonds whole. So an attack by another of the molecules, on another bond or on a capping group may be faster. Most of that search ran on a quicker network that we taught to copy the potential, which then refined the lowest. All structures are closed shells, so no path by way of radicals, or of the solid's own electrons and holes, was searched.", "structures_and_vibrations": "B3LYP-D4 in PySCF, in a C-PCM continuum of water with SMD's radii (but at least 2 Å for metals), then converged the lowest candidates, followed each saddle downhill to both its ends by relaxations in short steps, and gave the vibrations, by differences of its forces. Its basis is def2-SVP on H to F, and def2-TZVP on heavier atoms without the main groups' f functions, with diffuse functions on N, chalcogens and halogens. Every structure, vibration and energy here is from DFT or beyond. ", "energies": "Final energies are single points by PySCF, in the def2-TZVPD basis with density fitting, in SMD's continuum of water at 25 °C, with SMD18's radii for Br and I and at least 2 Å for each metal. Elements past Kr have def2's scalar-relativistic core potentials, and there is no other relativity, no spin–orbit coupling and no counterpoise correction. The second continuum is C-PCM, with 1.2 times the van der Waals radii (1.32 Å for H, and at least 2.4 Å for metals) and no surface tensions. The values in a vacuum are on the same structures. There most ions with two or more negative charges don't bind their last electrons, which only the basis holds in. CCSD(T) is a composite estimate of its basis limit in a vacuum, with ωB97M-V's solvation energy added: Hartree–Fock in quadruple zeta, MP2's correlation extrapolated from triple and quadruple zeta (both by PySCF), and Psi4's DLPNO-CCSD(T) less its local MP2 in triple zeta, with its normal cut-offs, but for a tight one on pairs and looser ones on triples. The bases are jun-cc-pV(n+d)Z for H, B to F and Al to Cl, cc-pwCVnZ for the d block, and aug-cc-pwCVnZ less its highest diffuse shell for the heavier p block, with core potentials from Cu on. The d block's outer cores and the heavier p block's d shells are correlated, and other cores are frozen. On 14 small reactions of ours, the local approximation was 0.014 eV (0.6% of their mean size) from canonical CCSD(T) on average, and at most 0.04 eV (3%), and bound every complex a little too weakly.", "charges_and_bond_orders": "Charges, Wiberg's bond orders (both in intrinsic atomic orbitals) and frontier levels are ωB97M-V's in SMD. Atoms are numbered by their lines in that point's own structure, and angles are in degrees.", "free_energies": "A free energy adds to each method's energy the zero-point and thermal terms of a rigid rotor and harmonic oscillator, with Grimme's free-rotor entropy for soft modes, at 1 mol/L. Each state is the lowest arrangement that was found for it, with no symmetry number or entropy of conformers, so values are for one bond. Changes of conformer and of hydrogen bonds, the moves of protons away from an intermediate's centre or within the reactants' and products' complexes, and a metal's uptake of water are all taken to be fast.", "barriers_and_rates": "The barrier is the largest rise in free energy along the path, from the separate reactants, their complex, or any intermediate that is reached before that rise's top. B3LYP-D4, with estimated thermal terms, judges which minima off the path are so reached. But where such a minimum seemed deep enough to raise the barrier, and its way in lay within about 30 kJ/mol of that top, ωB97M-V at 25 °C settles it for all methods. Every method's barrier is along the path that is lowest by ωB97M-V, which needn't be its own lowest. Rates are Eyring's, with no tunnelling or recrossing. The continuum is that of pure water at 25 °C at every temperature, which is a rough stand-in for a hot or concentrated bath, and its own entropy is counted in the energy. Bringing molecules together costs a gas's entropy here, so a barrier from the separate reactants probably grows too fast with temperature, by roughly 15 kJ/mol in 100 K, and these rates give no reliable activation energy."}, "known_errors": "These calculations missed their check against measurements, in every method. On 31 measured rates of molecules in water, ωB97M-V's barriers are 13 kJ/mol (17%) off on average, which is over a hundredfold in rate. It orders 49 of 53 clearly different pairs of molecules' rates rightly, but its differences are about as far off as the measured ones are large. Against 19 etch rates of Si, Ge and their compounds, each taken as one site's barrier, it's 27 kJ/mol (30%) off, and orders only 16 of 21 clear pairs rightly, so it doesn't predict selectivities. Its 22 activation energies are 30 kJ/mol (51%) too low on average. No molecule tested an oxidation, fluoride's attack on Si, or any bond of Si or Ge but Si–O, and nothing tested HfO₂, ZrO₂, a low-k film or any III–V compound but AlN. For Si–Si and Si–H bonds, ωB97M-V's barriers are 4 kJ/mol (5%) off on average against five etch rates of silicon, in baths with no oxidant. In our own tests, three new searches in place of the one, with an earlier and less thorough way of following them up, moved 102 barriers by 4 kJ/mol (6%) on average, 13 of them by over 10, and by at most 26. Converging and vibrating the structures again in a triple-zeta basis on every atom moved 21 smaller cases' barriers by 1.2 kJ/mol (1.4%) on average, and by at most 4. The forces leave out the grid's response. Adding it, on a finer grid, moved 34 structures' free energies by 0.3 kJ/mol on average (0.4% of a typical barrier), and by at most 3.", "separate_reactants": {"about": "The zero of every level is the cluster alone at 1 mol/L, and the etchant together with its waters at 1 mol/L, each in the continuum.", "cluster": {"centre": "Si3", "centre's_charge": 0.69, "centre's_neighbours": [{"atoms": "Si3–H9", "group": "H, which leaves", "length_ang": 1.487, "bond_order": 0.92, "charge": -0.14}, {"atoms": "Si3–O2", "group": "O(Si)", "length_ang": 1.66, "bond_order": 0.72, "charge": -1.01, "hydrogen_bonds_accepted": 0, "angle_from_the_leaving_atom": 107}, {"atoms": "Si3–Si4", "group": "SiH₃", "length_ang": 2.354, "bond_order": 0.96, "charge": 0.35, "angle_from_the_leaving_atom": 109}, {"atoms": "Si3–Si5", "group": "SiH₃", "length_ang": 2.353, "bond_order": 0.96, "charge": 0.36, "angle_from_the_leaving_atom": 110}], "highest_filled_eV": -9.36, "lowest_empty_eV": 0.817}, "etchant_with_its_waters": {"molecules": "HF + 3 H₂O", "highest_filled_eV": -11.694}}, "mechanism": "associative: the centre takes a new group, and the bond breaks afterwards", "lowest_path_found": [{"point": "the reactants' complex", "molecules": "Si₄H₁₀O + HF + 3 H₂O", "free_energy_at_25_C_kJ_per_mol": {"ωB97M-V": 31.9, "PBE0-D3(BJ)": 29.7, "r²SCAN-D4": 30.7, "LC-ωPBE-D3(BJ)": 31.8, "CCSD(T)": 33.8, "ωB97M-V in C-PCM": 35.8}, "energy_without_thermal_terms_by_ωB97M-V_kJ_per_mol": -20.3, "centre": "Si3", "centre's_charge": 0.65, "centre's_neighbours": [{"atoms": "Si3–H6", "group": "H, which leaves", "length_ang": 1.49, "bond_order": 0.92, "charge": -0.14}, {"atoms": "Si3–O2", "group": "O(Si)", "length_ang": 1.68, "bond_order": 0.69, "charge": -0.99, "hydrogen_bonds_accepted": 1, "angle_from_the_leaving_atom": 108}, {"atoms": "Si3–Si4", "group": "SiH₃", "length_ang": 2.351, "bond_order": 0.97, "charge": 0.38, "angle_from_the_leaving_atom": 109}, {"atoms": "Si3–Si5", "group": "SiH₃", "length_ang": 2.35, "bond_order": 0.97, "charge": 0.38, "angle_from_the_leaving_atom": 110}]}, {"point": "saddle 1", "what": "Between the two ends of its descents, Si3–F7 forms, H20 moves from O8 to O10 and H22 moves from F7 to O8.", "unstable_mode_per_cm": "505i", "that_mode_mostly_changes": ["O8–H20", "O10–H20"], "free_energy_at_25_C_kJ_per_mol": {"ωB97M-V": 51.5, "PBE0-D3(BJ)": 54.6, "r²SCAN-D4": 47.2, "LC-ωPBE-D3(BJ)": 51.3, "CCSD(T)": 69.8, "ωB97M-V in C-PCM": 62.4}, "energy_without_thermal_terms_by_ωB97M-V_kJ_per_mol": -4.3, "centre": "Si3", "centre's_charge": 0.69, "centre's_neighbours": [{"atoms": "Si3–H6", "group": "H, which leaves", "length_ang": 1.48, "bond_order": 0.91, "charge": -0.16}, {"atoms": "Si3–O2", "group": "O(Si)", "length_ang": 1.78, "bond_order": 0.53, "charge": -1.02, "hydrogen_bonds_accepted": 1, "angle_from_the_leaving_atom": 92}, {"atoms": "Si3–Si4", "group": "SiH₃", "length_ang": 2.345, "bond_order": 0.96, "charge": 0.37, "angle_from_the_leaving_atom": 117}, {"atoms": "Si3–Si5", "group": "SiH₃", "length_ang": 2.348, "bond_order": 0.96, "charge": 0.35, "angle_from_the_leaving_atom": 121}, {"atoms": "Si3–F7", "group": "F", "length_ang": 2.025, "bond_order": 0.27, "charge": -0.66, "hydrogen_bonds_accepted": 1, "angle_from_the_leaving_atom": 82}], "other_changing_bonds": [{"atoms": "F7–H22", "length_ang": 1.507, "bond_order": 0.16}, {"atoms": "O8–H20", "length_ang": 1.241, "bond_order": 0.39}, {"atoms": "O10–H20", "length_ang": 1.183, "bond_order": 0.45}]}, {"point": "intermediate 1", "what": "an adduct", "molecules": "Si₄H₁₀OF⁻ + H₃O⁺ + 2 H₂O", "free_energy_at_25_C_kJ_per_mol": {"ωB97M-V": 42.4, "PBE0-D3(BJ)": 45.1, "r²SCAN-D4": 43.4, "LC-ωPBE-D3(BJ)": 43.1, "CCSD(T)": 56.9, "ωB97M-V in C-PCM": 55.8}, "energy_without_thermal_terms_by_ωB97M-V_kJ_per_mol": -11.6, "centre": "Si3", "centre's_charge": 0.76, "centre's_neighbours": [{"atoms": "Si3–H6", "group": "H, which leaves", "length_ang": 1.491, "bond_order": 0.89, "charge": -0.17}, {"atoms": "Si3–O2", "group": "O(Si)", "length_ang": 1.923, "bond_order": 0.4, "charge": -0.99, "hydrogen_bonds_accepted": 1, "angle_from_the_leaving_atom": 88}, {"atoms": "Si3–Si4", "group": "SiH₃", "length_ang": 2.352, "bond_order": 0.95, "charge": 0.34, "angle_from_the_leaving_atom": 119}, {"atoms": "Si3–Si5", "group": "SiH₃", "length_ang": 2.354, "bond_order": 0.95, "charge": 0.34, "angle_from_the_leaving_atom": 119}, {"atoms": "Si3–F7", "group": "F", "length_ang": 1.787, "bond_order": 0.41, "charge": -0.68, "hydrogen_bonds_accepted": 0, "angle_from_the_leaving_atom": 91}], "imaginary_modes_counted_as_real_per_cm": ["8i"]}, {"point": "saddle 2", "what": "Between the two ends of its descents, Si3–H6 breaks and H23 moves from O9 to H6.", "unstable_mode_per_cm": "635i", "that_mode_mostly_changes": ["H6–H23", "O9–H23", "Si3–H6"], "free_energy_at_25_C_kJ_per_mol": {"ωB97M-V": 71.5, "PBE0-D3(BJ)": 67.4, "r²SCAN-D4": 57.1, "LC-ωPBE-D3(BJ)": 74.8, "CCSD(T)": 84.8, "ωB97M-V in C-PCM": 81.7}, "energy_without_thermal_terms_by_ωB97M-V_kJ_per_mol": 20.6, "centre": "Si3", "centre's_charge": 0.95, "centre's_neighbours": [{"atoms": "Si3–H6", "group": "H, which leaves", "length_ang": 1.815, "bond_order": 0.38, "charge": -0.32}, {"atoms": "Si3–O2", "group": "O(Si)", "length_ang": 1.691, "bond_order": 0.67, "charge": -0.99, "hydrogen_bonds_accepted": 1, "angle_from_the_leaving_atom": 89}, {"atoms": "Si3–Si4", "group": "SiH₃", "length_ang": 2.339, "bond_order": 0.93, "charge": 0.34, "angle_from_the_leaving_atom": 79}, {"atoms": "Si3–Si5", "group": "SiH₃", "length_ang": 2.335, "bond_order": 0.94, "charge": 0.36, "angle_from_the_leaving_atom": 79}, {"atoms": "Si3–F7", "group": "F", "length_ang": 1.717, "bond_order": 0.46, "charge": -0.64, "hydrogen_bonds_accepted": 0, "angle_from_the_leaving_atom": 177}], "other_changing_bonds": [{"atoms": "H6–H23", "length_ang": 1.115, "bond_order": 0.29}, {"atoms": "O9–H23", "length_ang": 1.129, "bond_order": 0.52}]}, {"point": "the products' complex", "molecules": "Si₄H₉OF + H₂ + 3 H₂O", "free_energy_at_25_C_kJ_per_mol": {"ωB97M-V": -57.2, "PBE0-D3(BJ)": -36.0, "r²SCAN-D4": -49.2, "LC-ωPBE-D3(BJ)": -47.9, "CCSD(T)": -52.3, "ωB97M-V in C-PCM": -58.5}, "energy_without_thermal_terms_by_ωB97M-V_kJ_per_mol": -94.6, "centre": "Si3", "centre's_charge": 1.09, "centre's_neighbours": [{"atoms": "Si3–H6", "group": "H₂, which leaves", "length_ang": 3.409, "bond_order": 0, "charge": 0.01}, {"atoms": "Si3–O2", "group": "O(Si)", "length_ang": 1.659, "bond_order": 0.73, "charge": -0.99, "hydrogen_bonds_accepted": 1}, {"atoms": "Si3–Si4", "group": "SiH₃", "length_ang": 2.349, "bond_order": 0.94, "charge": 0.36}, {"atoms": "Si3–Si5", "group": "SiH₃", "length_ang": 2.353, "bond_order": 0.93, "charge": 0.34}, {"atoms": "Si3–F7", "group": "F", "length_ang": 1.652, "bond_order": 0.57, "charge": -0.6, "hydrogen_bonds_accepted": 0}]}], "barrier": {"at_25_C_kJ_per_mol": {"ωB97M-V": 71.5, "PBE0-D3(BJ)": 67.4, "r²SCAN-D4": 57.1, "LC-ωPBE-D3(BJ)": 74.8, "CCSD(T)": 84.8, "ωB97M-V in C-PCM": 81.7}, "range_over_the_methods_kJ_per_mol": 27.7, "that_range_as_percent_of_ωB97M-V's_barrier": 39, "by_ωB97M-V_it_runs": "from the separate reactants to saddle 2", "its_parts_by_ωB97M-V_kJ_per_mol": {"energy_in_a_vacuum": 41.0, "the_continuum": -20.4, "zero_point_energy": -2.4, "thermal_enthalpy": -0.3, "minus_T_times_entropy": 53.6}, "the_same_rise_by_the_structures'_B3LYP-D4_kJ_per_mol": 86.1}, "rates": [{"celsius": 25, "barrier_by_ωB97M-V_kJ_per_mol": 71.5, "log10_of_the_rate_per_second_with_1_mol_per_L_of_etchant": {"ωB97M-V": 0.3, "PBE0-D3(BJ)": 1.0, "r²SCAN-D4": 2.8, "LC-ωPBE-D3(BJ)": -0.3, "CCSD(T)": -2.1, "ωB97M-V in C-PCM": -1.5}, "log10_of_the_dilute_rate_constant_from_the_separate_reactants_by_ωB97M-V_L_per_mol_s": 0.3}, {"celsius": 80, "barrier_by_ωB97M-V_kJ_per_mol": 81.6, "log10_of_the_rate_per_second_with_1_mol_per_L_of_etchant": {"ωB97M-V": 0.8, "PBE0-D3(BJ)": 1.4, "r²SCAN-D4": 2.9, "LC-ωPBE-D3(BJ)": 0.3, "CCSD(T)": -1.2, "ωB97M-V in C-PCM": -0.7}}], "net_reaction": {"about": "That bond's reaction with the neutral reagent, between separate molecules in the continuum with no explicit water, each at 1 mol/L but for water, which is pure. Against eight measured equilibria, ωB97M-V's net reactions are 28 kJ/mol (109%) too favourable for the four in which HF replaces a borate's OH, and 6 (47%) off on average for the rest. Against the NBS tables (Wagman et al., J. Phys. Chem. Ref. Data 11, Suppl. 2, 1982), ωB97M-V in SMD hydrates a lone HF 14 kJ/mol (43%) too weakly, and a water 4 kJ/mol (16%) too strongly, which by itself makes the side with HF too high.", "smiles": "F + [SiH3]O[SiH]([SiH3])[SiH3] >> F[Si]([SiH3])([SiH3])O[SiH3] + [H][H]", "free_energy_at_25_C_kJ_per_mol": {"ωB97M-V": -105.6, "PBE0-D3(BJ)": -94.9, "r²SCAN-D4": -110.8, "LC-ωPBE-D3(BJ)": -99.3, "CCSD(T)": -103.2, "ωB97M-V in C-PCM": -110.2}, "energy_without_thermal_terms_by_ωB97M-V_kJ_per_mol": -102.0}, "starts_in_the_search": 9590, "series": ["Si–H, with SiH₃ or OSiH₃ on the centre, in which what changes is the number of OSiH₃ groups on the centre", "Si(OSiH₃)(SiH₃)₂–H with each etchant"], "structures_ang": {"the separate cluster": ["Si -1.988 0.115 1.607", "O -0.361 0.259 1.408", "Si 0.910 0.146 0.347", "Si 0.977 -1.999 -0.621", "Si 0.717 1.803 -1.314", "H -2.421 -1.257 1.243", "H -2.692 1.095 0.742", "H -2.300 0.384 3.029", "H 2.152 0.371 1.133", "H 2.162 -2.101 -1.514", "H 1.068 -3.056 0.421", "H -0.248 -2.240 -1.430", "H 0.690 3.165 -0.717", "H -0.537 1.604 -2.089", "H 1.871 1.711 -2.247"], "the reactants' complex": ["Si -2.458 0.524 -2.349", "O -1.120 0.639 -1.368", "Si 0.345 1.460 -1.423", "Si 2.077 -0.012 -0.822", "Si 0.208 3.319 0.008", "H 0.552 1.916 -2.827", "F -0.178 -0.091 2.827", "O 0.117 -3.169 0.610", "O 1.526 -2.293 2.811", "O -1.371 -0.949 0.930", "H -3.114 1.849 -2.455", "H -3.369 -0.457 -1.721", "H -2.044 0.064 -3.696", "H 1.938 -1.305 -1.543", "H 3.376 0.613 -1.189", "H 2.068 -0.271 0.639", "H -0.886 4.232 -0.419", "H -0.063 2.866 1.397", "H 1.495 4.064 -0.012", "H -0.704 -0.418 1.997", "H 0.708 -2.953 1.373", "H 0.694 -3.160 -0.170", "H 1.389 -2.831 3.606", "H 0.985 -1.488 2.953", "H -1.303 -0.370 0.141", "H -0.869 -1.781 0.703"], "saddle 1": ["Si 0.750 1.612 -2.642", "O 0.103 0.460 -1.674", "Si 0.654 -0.494 -0.276", "Si 2.726 -1.299 -1.023", "Si 0.696 1.242 1.306", "H -0.504 -1.412 -0.369", "F 1.057 -1.611 1.365", "O -1.243 -2.110 2.272", "O -2.532 0.592 -0.854", "O -2.848 -0.457 1.524", "H 1.982 2.184 -2.035", "H -0.240 2.702 -2.837", "H 1.102 1.051 -3.972", "H 3.116 -0.747 -2.353", "H 3.812 -0.949 -0.067", "H 2.711 -2.784 -1.152", "H 2.035 1.339 1.952", "H -0.295 1.030 2.397", "H 0.404 2.577 0.705", "H -2.040 -1.245 1.874", "H -1.220 -2.097 3.243", "H -0.294 -1.929 1.951", "H -1.622 0.599 -1.240", "H -2.811 1.521 -0.840", "H -2.673 -0.066 0.601", "H -2.827 0.292 2.145"], "intermediate 1": ["Si 1.867 -0.378 2.207", "O 0.965 -0.391 0.832", "Si -0.064 -1.900 0.231", "Si 1.042 -1.894 -1.844", "Si -2.077 -0.733 0.595", "H 0.515 -2.689 1.357", "F -0.989 -3.325 -0.320", "O 0.692 1.751 -0.378", "O -0.741 3.210 1.234", "O -0.705 1.407 -2.550", "H 2.454 0.977 2.363", "H 2.967 -1.376 2.142", "H 1.038 -0.683 3.404", "H 0.069 -1.948 -2.973", "H 1.929 -0.722 -2.082", "H 1.894 -3.114 -1.970", "H -2.596 -0.175 -0.690", "H -3.150 -1.624 1.123", "H -1.954 0.417 1.536", "H 0.166 1.593 -1.230", "H 0.818 0.816 0.132", "H 0.126 2.345 0.220", "H -1.464 2.651 1.566", "H -1.183 3.962 0.806", "H -0.201 1.059 -3.303", "H -1.420 0.765 -2.407"], "saddle 2": ["Si -1.242 -1.584 -1.650", "O -0.641 -0.213 -0.943", "Si 0.892 0.497 -1.017", "Si 2.656 -0.751 -0.121", "Si 0.917 2.831 -1.104", "H 0.751 0.910 0.745", "F 1.123 0.132 -2.679", "O -2.654 1.057 0.525", "O -0.813 0.325 2.241", "O -0.760 -2.287 2.060", "H -1.599 -1.342 -3.068", "H -0.237 -2.673 -1.575", "H -2.459 -1.966 -0.898", "H 3.523 -1.477 -1.095", "H 3.531 0.161 0.668", "H 2.108 -1.769 0.821", "H 1.131 3.441 -2.449", "H 2.002 3.318 -0.208", "H -0.374 3.358 -0.577", "H 0.102 -2.523 1.677", "H -1.635 0.624 1.736", "H -2.698 2.021 0.419", "H 0.004 0.613 1.517", "H -0.818 -0.688 2.225", "H -0.795 -2.762 2.905", "H -2.015 0.751 -0.156"], "the products' complex": ["Si -0.870 1.893 -1.692", "O -1.021 0.675 -0.571", "Si -0.637 -0.931 -0.417", "Si -0.166 -1.529 1.805", "Si 0.848 -1.644 -2.097", "H -0.546 -4.339 -0.363", "F -2.074 -1.671 -0.758", "O 1.789 0.237 0.135", "O -1.548 2.076 1.891", "O 1.196 2.422 1.692", "H 0.499 2.452 -1.656", "H -1.854 2.936 -1.330", "H -1.157 1.358 -3.044", "H -1.266 -2.362 2.364", "H 0.004 -0.336 2.670", "H 1.081 -2.333 1.834", "H 2.022 -2.318 -1.489", "H 0.184 -2.603 -3.022", "H 1.313 -0.479 -2.894", "H -1.599 1.553 1.067", "H 2.527 -0.230 0.553", "H 0.176 -4.340 -0.119", "H -2.104 2.853 1.729", "H 0.215 2.391 1.798", "H 1.620 1.027 0.706", "H 1.370 3.242 1.208"]}, "run_times": ["search by a learned potential (OrbMol-v2) plus a model of solvation (26 atoms): 1,683 s on 32 vCPUs (AMD EPYC).", "convergence of saddles, with the descents to their ends, by B3LYP-D4 in C-PCM water, in PySCF, 2 runs (26 atoms): 524 to 807 s each on 8 vCPUs (AMD EPYC).", "relaxation of the lowest candidates by B3LYP-D4 in C-PCM water, in PySCF, 3 runs (26 atoms): 342 to 628 s each on 8 vCPUs (AMD EPYC).", "vibrations by B3LYP-D4 in C-PCM water, in PySCF, 7 runs (15 to 26 atoms): 118 to 808 s each on 16 vCPUs (AMD EPYC, Intel Xeon).", "search by a learned potential (OrbMol-v2) plus a model of solvation, 3 runs (11 to 15 atoms): 147 to 238 s each on 16 vCPUs (AMD EPYC).", "relaxation of the lowest candidates by B3LYP-D4 in C-PCM water, in PySCF, 5 runs (2 to 15 atoms): 12 to 197 s each on 4 vCPUs (AMD EPYC).", "vibrations by B3LYP-D4 in C-PCM water, in PySCF, 3 runs (2 to 11 atoms): 4 to 113 s each on 4 vCPUs (AMD EPYC).", "search by a learned potential (OrbMol-v2) plus a model of solvation, 2 runs (2 atoms): 11 to 13 s each on 4 vCPUs (AMD EPYC).", "def2-TZVPD single points in PySCF, in four functionals in SMD water, and in ωB97M-V also in C-PCM and a vacuum, 10 runs (2 to 26 atoms): 5 to 946 s each on 4 vCPUs (AMD EPYC)."]}